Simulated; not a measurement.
{"formula": "Ti2IrGa", "space_group": "F-43m", "property": "orbital make-up of the electronic states", "method": {"name": "r²SCAN, with Löwdin's projections of the states", "program": "our DFT code", "known_error": "In our tests on 61 crystals, our DFT code and VASP agreed within 0.05 eV on a centre and 1 point on a share nine times in ten, but another choice of orbitals often changes a share by 10 to 60% of itself, and typically moves a centre by 0.1 eV, or by 0.3 for an early metal's d and 0.7 for a metal's p."}, "notes": ["Our DFT code projects the states on free atoms' orbitals, made orthogonal by Löwdin's method, and our own script averages over energy, so counts and shares are approximate.", "A shell's centre is the mean energy of the middle 80% of its filled states, over all its element's atoms, and its marks are the means around their 10% and 90% points. Its count includes its share of the bonds, so a formally empty shell has one too.", "Energies are from the Fermi level, and states are counted down to −12 eV, or −17 for Ti 3d, Ga 4s and Ga 4p. A shell may have gaps between its marks, so its centre is a mean and needn't be a level. Weight in a distant band can pull a mark far out, and the centre too.", "Densities of states are of both spins, and are converged to about 5%, except beside narrow peaks and in dips. Those at the Fermi level are averaged over about 0.1 eV, so beside a steep edge they take in its tail.", "The rest of the states lies in shells that aren't named, such as most elements' outer s, or in no orbital, as between the atoms. Most metals' empty p shells aren't projected on, so their neighbours' counts and shares take in part of that weight.", "These states are calculated without spin–orbit coupling, which would split Ir 5d.", "The remaining notes are on the crystal's structure and ground state.", "r²SCAN can give a metal moments that are too large, or that the real one lacks, and can choose the wrong order."], "structure": {"cell": {"a": 6.209}, "sites": [["Ti", "4a", 0, 0, 0], ["Ti", "4c", 0.25, 0.25, 0.25], ["Ir", "4b", 0.5, 0.5, 0.5], ["Ga", "4d", 0.75, 0.75, 0.75]], "relaxed_in": "r²SCAN", "starting_structure": "a calculated one from the Open Quantum Materials Database"}, "values": {"filled_shells": {"Ti 3d": {"electrons_per_atom": 2.9, "centre_eV": -1.84, "lower_mark_eV": -4.8, "upper_mark_eV": -0.3}, "Ir 5d": {"electrons_per_atom": 8.0, "centre_eV": -3.27, "lower_mark_eV": -4.7, "upper_mark_eV": -1.7}, "Ga 4s": {"electrons_per_atom": 1.2, "centre_eV": -7.52, "lower_mark_eV": -8.9, "upper_mark_eV": -3.1}, "Ga 4p": {"electrons_per_atom": 2.7, "centre_eV": -3.37, "lower_mark_eV": -5.6, "upper_mark_eV": -1.1}}, "states_at_the_fermi_level_per_eV_per_atom": 0.47, "mean_states_per_eV_per_atom_in_ranges_from_the_fermi_level": {"−1.5 to 0 eV": 0.76, "−0.3 to 0 eV": 0.48, "0 to 0.3 eV": 0.49, "0 to 1.5 eV": 0.61}, "shares_at_the_fermi_level_percent": {"Ti 3d": 75, "Ir 5d": 17, "Ga 4p": 3, "the rest": 6}, "states_at_the_fermi_level_per_eV_per_atom_of_its_element": {"Ti 3d": 0.7, "Ir 5d": 0.31, "Ga 4s": 0.005, "Ga 4p": 0.049}}, "ground_state": {"method": "r²SCAN", "program": "our DFT code", "energy_above_hull_meV_per_atom": 38, "magnetic_order": "ferromagnetic"}, "notes_on_the_results": {"notes": ["Within 1.5 eV of the Fermi level the density of states, per eV and atom and averaged over about 0.1 eV, is highest (1.26) at −1.30 eV. It stays above half of that from −1.88 to −1.07 eV, which reaches beyond those 1.5 eV. Within 1.5 eV of the Fermi level it is lowest (0.14) at +0.60 eV."]}, "run_times": {"this_property": ["Our DFT code, r²SCAN single point with density of states (4 atoms, 10×10×10 k-mesh, 18×18×18 k-mesh for the density of states, spin-polarised): 64 s on 4 vCPUs (Intel Xeon)."]}}